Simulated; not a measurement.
{"formula": "Ba3Fe2PdO9", "space_group": "P-3m1", "property": "magnetic moments under pressure", "method": {"name": "r²SCAN+U (U = 2.5 eV on Fe), from cells of slightly less and more volume with the shape and atoms relaxed, at 0 K", "program": "dft", "known_error": "In our tests of r²SCAN on three strongly magnetic metals, the net moment's fall with pressure was within 12% of the measured one in two of them, but three times too small in YFe₂, and in 29 crystals whose d ln m/d ln V was 1 or more, another meta-GGA found no magnetic order in half, and typically differed by a factor of two in the rest."}, "notes": ["The remaining notes are on the crystal's structure and ground state.", "r²SCAN+U can choose the wrong magnetic order, or give one to a crystal that really has none."], "caution": "The crystal's structure or ground state is in some doubt; see the notes after the results.", "values": {"log_moment_slope_with_log_volume": 0.73, "hydrostatic_bulk_modulus_GPa": 140}, "structure": {"cell": {"a": 5.641, "c": 6.934}, "sites": [["Ba", "1a", 0, 0, 0], ["Ba", "2d", "1/3", "2/3", 0.3359], ["Fe", "2d", "1/3", "2/3", 0.8381], ["Pd", "1b", 0, 0, 0.5], ["O", "3e", 0.5, 0, 0], ["O", "6i", 0.1686, 0.8314, 0.6693]], "relaxed_in": "r²SCAN+U (U = 2.5 eV on Fe)", "starting_structure": "a calculated one from the Alexandria database"}, "ground_state": {"method": "r²SCAN+U", "program": "dft", "energy_above_hull_meV_per_atom": 74, "magnetic_order": "antiferromagnetic", "kind_of_order_is_decided_in_this_method": false}, "notes_on_the_results": {"notes": ["With 2% less and more volume (steps of 0.02 in ln V), and the shape and atoms relaxed, in the same magnetic order, the pressure changes by +2.89 and −2.72 GPa, which is a bulk modulus of 140 GPa. Each 1% of volume changes a by 0.32% and c by 0.36%.", "The integral of the spin density's size, which is 0.61 μB per atom, changes by −1.59% when squeezed and by +1.31% when stretched, so d ln m/d ln V is 0.73.", "The remaining notes are on the crystal's structure and ground state.", "The magnetic order is undecided, since the lowest states are too close to rank with confidence.", "The ground state's Fermi level lies about 0.8 eV below a gap of about 0.6 eV, with 4 holes between them for every 30 atoms.", "The crystal comes out as a metal with its U, which suits insulators: a U favours moments, and an order of charges or orbitals that would open a gap can be missed."]}, "run_times": {"this_property": ["r²SCAN+U relaxation in a fixed cell, 5 runs (30 atoms, 243 k-points, spin-polarised): from 1.9 min (2 steps) to 3.3 min (5 steps) on 16 vCPUs (AMD EPYC), summing to 14 min."]}}